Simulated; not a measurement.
{"formula": "NaAc2TaO6", "space_group": "P2_1/c", "property": "refractive index and optical absorption", "method": {"name": "r²SCAN by independent particles, moved to HSE06's gap, without excitons, local fields, phonons or spin–orbit coupling", "program": "dft", "known_error": "In our tests on 54 crystals with direct gaps over 1.2 eV, it missed the refractive index measured below the gap by 3% on average, while Abbe numbers were about a quarter too high, and absorption near the edge was often only half the measured."}, "notes": ["The onsets share the error of HSE06's gap. In our tests on 35 oxides of early transition metals to which it gave over 4 eV, HSE06's gap was always wider than the measured one, mostly an edge of absorption, by 1.0 eV on average.", "Coordinates of k are in the reciprocal axes of the conventional cell.", "The remaining notes are on the crystal's structure and ground state.", "In a wide-gap oxide of Ti, V, Nb, Ta, Mo or W, the gap in r²SCAN is typically 0 to 15% below the measured edge of absorption, by our tests."], "caution": "Some of these results are doubtful; see the notes after them.", "structure": {"cell": {"a": 5.834, "b": 6.024, "c": 10.107, "beta": 124.97}, "sites": [["Na", "2a", 0, 0, 0], ["Ac", "4e", 0.2369, 0.0511, 0.7479], ["Ta", "2d", 0.5, 0, 0.5], ["O", "4e", 0.1772, 0.181, 0.4549], ["O", "4e", 0.2666, 0.726, 0.4437], ["O", "4e", 0.3672, 0.0374, 0.2707]], "relaxed_in": "r²SCAN", "starting_structure": "a guess, made by putting other elements into another crystal's structure, and relaxing or resizing it with learned potentials"}, "values": {"refractive_index_at_long_wavelengths": 1.98, "electronic_permittivity": 3.94, "refractive_index_at_589_nm": 2.02, "refractive_index_at_589_nm_by_polarisation": {"at 16° from c": 2.0, "along b": 2.02, "at 19° from a": 2.03}, "birefringence_at_long_wavelengths": 0.024, "birefringence_at_589_nm": 0.026, "abbe_number": 42, "onset_of_direct_absorption_at_1_per_μm_eV": 5.98, "onset_above_band_gap_eV": 0.18, "onset_of_direct_absorption_at_10_per_μm_eV": 6.14, "direct_absorption_at_589_nm_per_μm": 0, "efficiency_of_an_ideal_solar_cell_0.5_μm_thick_by_direct_absorption_percent": 0.0}, "ground_state": {"method": "r²SCAN", "program": "dft", "energy_above_hull_meV_per_atom": 0, "magnetic_order": "none"}, "notes_on_the_results": {"notes": ["Every transition is moved up by 1.08 eV, which makes the least direct gap 5.91 eV, as in HSE06. The band gap in HSE06 is 5.80 eV, and without phonons nothing is absorbed between the two.", "The transition across r²SCAN's least direct gap, at a point near k = (0.21, 0, −0.18), is weak: its Kane energy 2|p|²/m is 0.08 eV, as a mean over polarisations. The first transition at that point whose mean Kane energy is 1 eV or more lies 1.08 eV higher.", "Some polarisation reaches 1 per μm at 5.94 eV, and at 6.02 eV all of them do, a spread of 0.09 eV. The first polarisation lies along b and the last at 11° from a, 90° apart.", "Up to 13 eV, the mean ε₂, smoothed by 0.1 eV, has peaks of 5.0 at 7.1 eV, 5.2 at 10.9 eV and 4.5 at 12.7 eV.", "Spin–orbit coupling, which is left out, narrows the least direct gap by 0.09 eV, and may move the onsets by as much."]}, "run_times": {"this_property": ["HSE06 single point with band energies (20 atoms, 24 k-points, bands at 7 k-points): 30 s on 32 vCPUs (Intel Xeon).", "r²SCAN single point with independent-particle optics, 2 runs (20 atoms, 60 k-points): 74 s (1 k-point for the optics, 97 empty bands) and 21 min (120 empty bands, k·p interpolation between the k-points) on 4 vCPUs (Intel Xeon).", "Together these used 1.7 vCPU-hours."]}}